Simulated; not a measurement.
{"formula": "Rb4Mg3F10", "space_group": "I4/mmm", "property": "relaxed structure and formation energy", "method": {"name": "r²SCAN", "program": "dft", "known_error": "On oxides and halides in our tests, it missed measured formation enthalpies by 0.07 eV per atom and volumes by 1% on average. Its competing phases and elements may have used any of our builds. Put on one zero, their energies agreed within 0.13 meV per atom in nine of ten, but about one magnetic run in fifty ended in another state."}, "notes": ["A learned potential took the relaxation's first steps, and DFT finished it. No distortion of lower symmetry was looked for, except any that an order of spins or orbitals brings, so the crystal may be unstable against one.", "The hull is built from a list of measured and predicted phases of these elements, in the same method. Most of those were relaxed by a learned potential and then loosely by DFT, which in a few left the potential's cell as it was.", "A label such as Rb1 counts that element's sites, in the structure's order.", "The formation energy is relative to bcc Rb, hcp Mg and F₂ molecules.", "Our list of phases has no other structure of this formula, so none was compared.", "The gap of a halide in r²SCAN is typically 25 to 35% too narrow, by our tests."], "values": {"formation_energy_eV_per_atom": -3.47, "energy_above_hull_meV_per_atom": 0, "cohesive_energy_eV_per_atom": 4.46, "band_gap_eV": 7.6, "gap_is_direct": false, "least_direct_gap_eV": 7.73, "density_g_per_cm3": 4.06, "volume_Å3_per_atom": 14.54, "magnetic_order": "none", "dimensions_of_bonding": 3, "is_polar": false, "nearest_neighbours_Å": {"Mg–F": 1.99, "Rb–F": 2.85}, "neighbours": {"Rb1": "9 F (1 at 2.85, 4 at 2.87 and 4 at 2.88 Å)", "Rb2": "12 F at 2.87 Å [RbF₁₂ cuboctahedron]", "Mg1 and Mg2": "6 F at 1.99 to 2.03 Å [MgF₆ octahedron]", "F1, F2 and F4": "2 Mg at 2.03 Å (180° apart) and 4 Rb at 2.87 to 2.88 Å", "F3": "1 Mg at 1.99 Å and 5 Rb (1 at 2.85 and 4 at 2.87 Å)"}, "shortest_distances_of_other_pairs_Å": {"Rb–Mg": 3.51}, "lowest_mixture_of_other_formulas": [{"formula": "Rb3Mg2F7", "space_group": "I4/mmm", "share_of_atoms": 0.706, "formation_energy_eV_per_atom": -3.44, "structure_is_from": "Alexandria"}, {"formula": "RbMgF3", "space_group": "Pm-3m", "share_of_atoms": 0.294, "formation_energy_eV_per_atom": -3.541, "structure_is_from": "the Materials Project"}], "energy_above_that_mixture_meV_per_atom": 0}, "structure": {"cell": {"a": 4.057, "c": 30.031}, "sites": [["Rb", "4e", 0, 0, 0.2965], ["Rb", "4e", 0, 0, 0.4323], ["Mg", "2a", 0, 0, 0], ["Mg", "4e", 0, 0, 0.1353], ["F", "4c", 0, 0.5, 0], ["F", "4e", 0, 0, 0.0676], ["F", "4e", 0, 0, 0.2016], ["F", "8g", 0, 0.5, 0.1354]], "relaxed_in": "r²SCAN", "before_relaxation": {"source": "a calculated one from the Alexandria database", "space_group": "I4/mmm", "cell": {"a": 4.126, "c": 30.486}, "sites": [["Rb", "4e", 0, 0, 0.2967], ["Rb", "4e", 0, 0, 0.4324], ["Mg", "2a", 0, 0, 0], ["Mg", "4e", 0, 0, 0.1354], ["F", "4c", 0, 0.5, 0], ["F", "4e", 0, 0, 0.0677], ["F", "4e", 0, 0, 0.2016], ["F", "8g", 0, 0.5, 0.1354]]}}, "notes_on_the_results": {"notes": ["Through its 6 F, Mg1 shares corners with 6 Mg (Mg–F–Mg 180°). Through its 6 F, Mg2 shares corners with 5 Mg (Mg–F–Mg 180°). That count leaves out Rb.", "The relaxed crystal is itself among the listed phases, one from Alexandria.", "No moments survive from a start with parallel spins.", "The band gap is indirect, from the zone-boundary point k = (0.5, 0.5, 0) to Γ. The least direct gap lies at Γ. Here k is in the reciprocal axes of the conventional cell."]}, "run_times": {"relaxation_and_ground_state": ["The learned potential PET-MAD, first guess at the structure, which DFT may not use (17 atoms): 13 s on 4 vCPUs (AMD EPYC).", "r²SCAN single point, 2 runs (17 atoms): 10 s (49 k-points, spin-polarised) and 16 s (243 k-points) on 4 vCPUs (Intel Xeon).", "r²SCAN relaxation (17 atoms, 49 k-points, 4 steps): 11 s on 4 vCPUs (Intel Xeon).", "r²SCAN single point with band energies, 2 runs (17 atoms, 49 k-points): 8 s (bands at 34 k-points) and 9 s (bands at 11 k-points) on 4 vCPUs.", "Together these used 4.5 vCPU-minutes."]}}